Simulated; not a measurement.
{"formula": "Nb5Ru10ZnB4", "space_group": "P4/m", "property": "electric field gradients and quadrupole couplings", "method": {"name": "r²SCAN", "program": "dft", "known_error": "In our tests on 74 crystals, 83 quadrupole couplings of various elements lay typically 10% from the measured ones, and within 25% four times in five, though small ones can be far off."}, "notes": ["The gradients are for atoms at rest. Vzz is the tensor's principal value of largest size. A coupling is the size of eQVzz/h, for the isotope's tabulated quadrupole moment Q (Stone, IAEA, INDC(NDS)-0833, 2021). A site's number counts its element's sites in the structure's order."], "values": {"sites": {"Nb1": {"Vzz_1e21_V_per_m2": -1.62, "asymmetry": 0.0, "isotope": "93Nb", "quadrupole_coupling_size_MHz": 12.5, "highest_NQR_line_MHz": 2.09}, "Nb2": {"Vzz_1e21_V_per_m2": 3.3, "asymmetry": 0.21, "isotope": "93Nb", "quadrupole_coupling_size_MHz": 25.5, "highest_NQR_line_MHz": 4.23}, "Ru1": {"Vzz_1e21_V_per_m2": 5.81, "asymmetry": 0.74, "isotope": "101Ru", "quadrupole_coupling_size_MHz": 64.7, "highest_NQR_line_MHz": 17.8}, "Ru2": {"Vzz_1e21_V_per_m2": -2.7, "asymmetry": 0.37, "isotope": "101Ru", "quadrupole_coupling_size_MHz": 30.0, "highest_NQR_line_MHz": 8.78}, "Ru3": {"Vzz_1e21_V_per_m2": -2.33, "asymmetry": 0.61, "isotope": "101Ru", "quadrupole_coupling_size_MHz": 25.9, "highest_NQR_line_MHz": 7.31}, "Zn": {"Vzz_1e21_V_per_m2": 0.67, "asymmetry": 0.0, "isotope": "67Zn", "quadrupole_coupling_size_MHz": 1.97, "highest_NQR_line_MHz": 0.591}, "B": {"Vzz_1e21_V_per_m2": 0.24, "asymmetry": 0.48, "Vzz_axis": "at right angles to c", "isotope": "11B", "quadrupole_coupling_size_MHz": 0.236, "highest_NQR_line_MHz": 0.122}}}, "structure": {"cell": {"a": 9.301, "c": 3.009}, "sites": [["Nb", "1a", 0, 0, 0], ["Nb", "4j", 0.1797, 0.326, 0], ["Ru", "2f", 0, 0.5, 0.5], ["Ru", "4k", 0.0718, 0.7811, 0.5], ["Ru", "4k", 0.2852, 0.5712, 0.5], ["Zn", "1c", 0.5, 0.5, 0], ["B", "4j", 0.1304, 0.6164, 0]], "relaxed_in": "r²SCAN", "starting_structure": "a guess, made by putting other elements into another crystal's structure, and relaxing or resizing it with learned potentials"}, "ground_state": {"method": "r²SCAN", "program": "dft", "energy_above_hull_meV_per_atom": 0, "magnetic_order": "none"}, "notes_on_the_results": {"notes": ["By Löwdin's projections, B's p orbital along the axis of Vzz holds 0.89 electrons, and the two across it 0.87 each on average. These counts move charge from anions to cations, so they compare only between sites with like neighbours, and to about 0.03 electron. In our tests an imbalance of under 0.2 electron followed the gradient poorly.", "At Nb1, Nb2, Ru1, Ru2, Ru3 and Zn, a coarser mesh of k-points may change the gradient by up to a quarter, or by 0.04 × 10²¹ V/m² where it is small."]}, "run_times": {"this_property": ["r²SCAN single point with electric field gradients, 2 runs (20 atoms): 16 s (352 k-points) and 20 s (700 k-points) on 16 vCPUs (AMD EPYC).", "r²SCAN single point (20 atoms, 352 k-points): 21 s on 16 vCPUs (AMD EPYC).", "Together these used 15 vCPU-minutes."]}}